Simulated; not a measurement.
{"formula": "LaNiSb", "space_group": "P6_3/mmc", "property": "phonon spectrum", "method": {"name": "harmonic phonons by finite displacements in r²SCAN", "program": "Our DFT code for the forces and phonopy 4.13 for the interpolation, with our own scripts for the force constants and sums", "known_error": "In our tests of r²SCAN, 11 of 136 crystals with a measured structure had an imaginary mode, and in 7 crystals whose lowest mode was at 20i to 73i cm⁻¹, VASP's lay within 9 cm⁻¹ of it."}, "notes": ["The force constants are from frozen waves at 8 distinct wavevectors, on a superlattice that is at least 17 Å across. The softest waves were calculated again with more k-points.", "The electrons are smeared by 0.15 eV, which weakens any anomaly that comes from the Fermi surface.", "The zone's boundary is listed only where a wave doubles the cell.", "In a metal an imaginary mode can depend on the functional: in our test on a compound without moments, one of about 70i cm⁻¹ in r²SCAN was a real 75 in PBEsol.", "The k-points can move a metal's low modes far: in our tests a denser mesh raised one by half in one metal, and made a large imaginary one real in another.", "The dispersion's lines are in the reciprocal axes of the conventional cell, and run from Γ up to the wave that doubles the primitive cell. A point with * is interpolated, which is least sure for the lowest branches, and can make a real mode imaginary.", "A negative frequency is an imaginary one.", "The values leave out spin–orbit coupling."], "caution": "Some of these results are doubtful; see the notes after them.", "structure": {"cell": {"a": 4.396, "c": 8.54}, "sites": [["La", "2a", 0, 0, 0], ["Ni", "2c", "1/3", "2/3", 0.25], ["Sb", "2d", "1/3", "2/3", 0.75]], "relaxed_in": "r²SCAN", "starting_structure": "a calculated one from the Materials Project"}, "values": {"has_imaginary_modes": true, "most_imaginary_frequency_cm-1": -14, "most_imaginary_at": "Γ", "highest_frequency_cm-1": 221, "optical_frequencies_at_gamma_cm-1": [-14, 71, 78, 78, 87, 87, 111, 111, 116, 127, 129, 210, 210, 213, 213], "frequencies_at_zone_boundary_cm-1": {"M": [45, 46, 78, 81, 87, 91, 92, 93, 101, 116, 120, 130, 153, 172, 189, 194, 213, 214], "A": [46, 46, 46, 46, 53, 53, 71, 71, 104, 104, 104, 104, 142, 142, 212, 212, 212, 212], "L": [62, 62, 76, 76, 83, 83, 87, 87, 112, 112, 124, 124, 163, 163, 191, 191, 214, 214]}, "dispersion_cm-1": {"(ζ, 0, 0)": {"ζ = 0": [-14, 0, 0, 0, 71, 78, 78, 87, 87, 111, 111, 116, 127, 129, 210, 210, 213, 213], "ζ = 1/8*": [20, 26, 33, 46, 72, 81, 85, 87, 88, 112, 119, 119, 127, 128, 208, 211, 212, 213], "ζ = 1/4": [35, 47, 61, 69, 83, 86, 87, 90, 98, 115, 120, 126, 132, 137, 203, 210, 212, 214], "ζ = 3/8*": [42, 50, 72, 80, 87, 90, 91, 91, 109, 110, 119, 128, 144, 159, 194, 203, 213, 214], "ζ = 1/2": [45, 46, 78, 81, 87, 91, 92, 93, 101, 116, 120, 130, 153, 172, 189, 194, 213, 214]}, "(ζ, ζ, 0)": {"ζ = 0": [-14, 0, 0, 0, 71, 78, 78, 87, 87, 111, 111, 116, 127, 129, 210, 210, 213, 213], "ζ = 1/6*": [54, 56, 64, 68, 75, 83, 88, 92, 114, 121, 123, 125, 130, 138, 200, 206, 213, 216], "ζ = 1/4": [59, 65, 67, 80, 82, 89, 92, 92, 118, 121, 127, 134, 148, 156, 188, 191, 215, 219], "ζ = 1/3*": [57, 64, 64, 87, 87, 90, 95, 95, 113, 124, 124, 145, 165, 165, 176, 176, 216, 221], "ζ = 1/2": [45, 46, 78, 81, 87, 91, 92, 93, 101, 116, 120, 130, 153, 172, 189, 194, 213, 214]}, "(0, 0, ζ)": {"ζ = 0": [-14, 0, 0, 0, 71, 78, 78, 87, 87, 111, 111, 116, 127, 129, 210, 210, 213, 213], "ζ = 1/8*": [9, 12, 12, 20, 70, 73, 73, 91, 91, 109, 110, 110, 130, 133, 210, 210, 213, 213], "ζ = 1/4*": [23, 23, 28, 38, 65, 65, 67, 96, 96, 98, 109, 109, 134, 139, 211, 211, 212, 212], "ζ = 3/8*": [35, 35, 42, 55, 56, 56, 61, 85, 101, 101, 107, 107, 139, 142, 211, 211, 212, 212], "ζ = 1/2": [46, 46, 46, 46, 53, 53, 71, 71, 104, 104, 104, 104, 142, 142, 212, 212, 212, 212]}}, "density_of_states": {"bin_width_cm-1": 20, "percent_of_modes": [0, 1, 9, 15, 17, 15, 13, 5, 3, 6, 16, 0], "percent_imaginary": "<0.1"}, "mean_frequency_cm-1": null, "zero_point_energy_meV_per_atom": null, "vibrational_entropy_J_per_K_mol_atoms": null, "isochoric_heat_capacity_J_per_K_mol_atoms": null}, "ground_state": {"method": "r²SCAN", "program": "our DFT code", "energy_above_hull_meV_per_atom": 55, "magnetic_order": "none"}, "notes_on_the_results": {"notes": ["There are imaginary modes at 1 of the 8 wavevectors that were calculated. The lowest calculated mode is 14i cm⁻¹ at Γ. It has 81% of its kinetic energy on Ni and 13% on Sb, and moves the atoms mostly along c. Ni moves furthest. So the crystal, as calculated, would probably distort at 0 K, unless zero-point motion prevents it. Heat can make such a structure stable, which harmonic phonons can't show.", "The sums over the modes don't count as values, since they need every mode to be real. With every imaginary mode taken as a real one of the same size, the sums over the zone give a mean frequency of 121 cm⁻¹, a zero-point energy of 22.5 meV per atom, and at 298 K an entropy of 41.4 and a heat capacity of 24.1 J/(K·mol of atoms)."]}, "run_times": {"this_property": ["Our DFT code, r²SCAN single point, 2 runs (6 atoms): 31 s (2,048 k-points) and 32 s (864 k-points) on 4 vCPUs (Intel Xeon).", "Our DFT code, r²SCAN single point, 33 runs: from 23 s (6 atoms, 864 k-points) to 7.6 min (24 atoms, 216 k-points) on 16 vCPUs, summing to 70 min.", "phonopy, phonon spectrum and thermal properties from given force constants (6 atoms): 1 s on 4 vCPUs (Intel Xeon).", "phonopy, phonon density of states from given force constants (6 atoms): 1 s on 4 vCPUs (Intel Xeon).", "phonopy, phonon dispersion from given force constants (6 atoms): 2 s on 4 vCPUs (Intel Xeon).", "Together these used 19 vCPU-hours."]}}